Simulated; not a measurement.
{"formula": "Sr2TiO4", "space_group": "I4/mmm", "property": "the electronic and static permittivities, Born charges and optical vibrations at Γ", "method": {"name": "the dielectric response, starting from the crystal as relaxed in r²SCAN+D3", "program": "our DFT code", "run_in": "r²SCAN+D3", "as_run": ["Our DFT code calculated the response to a field and the vibrations at Γ by perturbation theory in r²SCAN+D3, for the relaxed crystal."], "by_quantity": ["birefringence: r²SCAN+D3, of the electrons alone, at long wavelengths; in size", "refractive index: r²SCAN+D3, of the electrons alone, at long wavelengths"], "in_general": "Perturbation theory gives the electronic permittivity and, except in most magnets, the Born charges. Where it can't take the ground state's functional, another stands in. Harmonic vibrations give the ions' part. Against measurements, r²SCAN's electronic permittivity was typically 5% off (HSE06's 2%), at worst 31% high or 66% low, and the top frequency 3%. Across 120 crystals, r²SCAN's static permittivity was typically 4% off below 20, and 21% above. Our DFT code gives the electrons' response and force constants. A repeat uses VASP. Our own scripts take slopes where runs give only forces or Berry phases, impose symmetry and sum rules, find the modes, and apply Gonze and Lee's formulas."}, "notes": ["Our DFT code calculated the response to a field and the vibrations at Γ by perturbation theory in r²SCAN+D3, for the relaxed crystal."], "values": {"electronic_permittivity": 4.55, "static_permittivity": 51.0, "refractive_index": 2.134, "birefringence": 0.052, "lowest_optical_vibration_at_Γ_in_cm⁻¹": 121, "highest_vibration_at_Γ_without_the_longitudinal_shift_in_cm⁻¹": 571, "highest_vibration_at_Γ_with_the_longitudinal_shift_in_cm⁻¹": 740}, "structure": {"cell": {"a": 3.875, "c": 12.542}, "sites": [["Sr", "4e", 0, 0, 0.3545], ["Ti", "2a", 0, 0, 0], ["O", "4c", 0, 0.5, 0], ["O", "4e", 0, 0, 0.1582]], "relaxed_in": "r²SCAN+D3", "starting_structure": "a measured one from the Crystallography Open Database"}, "notes_on_the_results": {"notes": ["Electronic permittivity ε∞, with the ions held: 4.63 in the plane of a and b and 4.41 along c, with a mean of 4.55. Well below the gap and above the vibrations, the mean gives a refractive index of 2.134, and the birefringence is 0.052, with the lower index for a field along c.", "Born charges in e, as means over directions: Sr +2.47, Ti +6.29 (principal values +5.13, +6.86 and +6.86), O1 −2.99 (principal values −5.45, −2.00 and −1.53), O2 −2.62 (principal values −3.72, −2.06 and −2.06).", "Static permittivity, with the ions free and the cell held: 67.4 in the plane of a and b and 18.2 along c, with a mean of 51.0. Of the 46.5 that the ions add to the mean, 31.6 comes from the vibration at 145 cm⁻¹ (kinetic energy 77% O and 23% Sr) and 8.04 from that at 195 cm⁻¹ (83% Ti and 15% Sr). The polar vibrations' mean frequency, weighted by what each adds and taken over inverse squares, is 161 cm⁻¹.", "Optical vibrations at Γ, without the longitudinal shift, in cm⁻¹: 121 (×2), 145* (×2), 195* (×2), 209, 221*, 246* (×2), 281 (×2), 313, 354*, 495*, 557* (×2), 571. Those marked * are infrared-active. The lowest one's kinetic energy is 100% Sr, and the highest one's 100% O. With the field that a long polar wave brings, the highest frequency in any direction is 740 cm⁻¹, and that vibration's kinetic energy is 81% O and 17% Ti."]}, "run_times": {"this_calculation": ["Our DFT code, r²SCAN+D3 DFPT Γ-point phonons, permittivity and Born charges with their ground state (7 atoms, 147 k-points, 256-point k-mesh for the field's response in a reduced basis): 4.3 min on 4 vCPUs (Intel Xeon)."]}}